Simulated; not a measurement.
{"formula": "Ca2LaCu2GaO7", "space_group": "Ima2", "property": "relaxed structure and formation energy", "method": {"name": "r²SCAN+U (U = 3 eV on Cu)", "program": "dft", "known_error": "On oxides, oxysalts and halides of mono- and divalent Cu in our tests, each left out of the fit of its elements' energies, it missed measured formation enthalpies by 0.02 eV per atom on average. Its competing phases and elements may have used any of our builds. Put on one zero, their energies agreed within 0.13 meV per atom in nine of ten, but about one magnetic run in fifty ended in another state."}, "notes": ["A learned potential took the relaxation's first steps, and DFT finished it. No distortion of lower symmetry was looked for, except any that an order of spins or orbitals brings, so the crystal may be unstable against one.", "The hull is built from a list of measured and predicted phases of these elements, in the same method. Most of those were relaxed by a learned potential and then loosely by DFT, which in a few left the potential's cell as it was.", "The energies of the metals with a U, and of O₂, F₂ and Cl₂, each have a shift that is fitted to measured formation enthalpies.", "A label such as O1 counts that element's sites, in the structure's order.", "The relaxed crystal is itself among the listed phases, one from the Materials Project.", "In our tests on ten oxides and oxychlorides of divalent Cu, the gap in r²SCAN with a U missed measured ones by 0.4 eV on average, and was from 1.0 too narrow to 0.4 too wide.", "r²SCAN+U can choose the wrong magnetic order, or give one to a crystal that really has none."], "caution": "Some of these results are doubtful; see the notes after them.", "values": {"formation_energy_eV_per_atom": -2.404, "energy_above_hull_meV_per_atom": 48, "band_gap_eV": 1.19, "gap_is_direct": false, "least_direct_gap_eV": 1.49, "density_g_per_cm3": 5.26, "volume_Å3_per_atom": 12.83, "magnetic_order": "antiferromagnetic", "kind_of_order_is_decided_in_this_method": true, "net_moment_μB_per_formula_unit": 0.0, "dimensions_of_bonding": 3, "is_polar": true, "nearest_neighbours_Å": {"Ga–O": 1.81, "Cu–O": 1.94, "Ca–O": 2.29, "La–O": 2.45}, "neighbours": {"Ca": "7 O at 2.29 to 2.85 Å [1 more O at 3.18 Å]", "La": "8 O at 2.45 to 2.60 Å [LaO₈ cube]", "Cu": "5 O at 1.94 to 2.19 Å [CuO₅ square pyramid]", "Ga": "4 O (2 at 1.81, 1 at 1.90 and 1 at 1.91 Å) [GaO₄ tetrahedron, angles 106 to 118°]", "O1": "2 Ga at 1.90 and 1.91 Å (123° apart) and 2 Ca at 2.40 Å", "O2 and O3": "2 Cu at 1.94 to 1.99 Å (164 to 169° apart), 2 La at 2.45 to 2.60 Å and 2 Ca at 2.55 to 2.85 Å", "O4": "1 Ga at 1.81 Å, 1 Cu at 2.19 Å and 2 Ca at 2.29 and 2.38 Å"}, "shortest_distances_of_other_pairs_Å": {"Ca–Cu": 3.03, "La–Cu": 3.27, "Ca–Ga": 3.35, "Ga–Ga": 3.36, "Ca–La": 3.42, "Ca–Ca": 3.59, "Cu–Cu": 3.66, "Cu–Ga": 3.71, "La–La": 3.89}, "lowest_mixture_of_other_formulas": [{"formula": "CaLaGaO4", "space_group": "Pnma", "share_of_atoms": 0.538, "formation_energy_eV_per_atom": -3.138, "structure_is_from": "the Materials Project"}, {"formula": "CaCu3O4", "space_group": "Pm-3n", "share_of_atoms": 0.369, "formation_energy_eV_per_atom": -1.446, "structure_is_from": "the Materials Project"}, {"formula": "Ca2CuO3", "space_group": "Immm", "share_of_atoms": 0.092, "formation_energy_eV_per_atom": -2.476, "structure_is_from": "the Materials Project"}], "energy_above_that_mixture_meV_per_atom": 48}, "structure": {"cell": {"a": 22.052, "b": 5.575, "c": 5.425}, "sites": [["Ca", "8c", 0.1545, 0.0392, 0], ["La", "4a", 0, 0, 0.0233], ["Cu", "8c", 0.0831, 0.5036, 0.022], ["Ga", "4b", 0.25, 0.5724, 0.9831], ["O", "4b", 0.25, 0.6191, 0.6341], ["O", "8c", 0.0707, 0.2423, 0.268], ["O", "8c", 0.0752, 0.7423, 0.2807], ["O", "8c", 0.1798, 0.07, 0.5754]], "relaxed_in": "r²SCAN+U (U = 3 eV on Cu)", "before_relaxation": {"source": "a calculated one from the Alexandria database", "space_group": "Ima2", "cell": {"a": 22.325, "b": 5.617, "c": 5.45}, "sites": [["Ca", "8c", 0.1549, 0.0414, 0], ["La", "4a", 0, 0, 0.0238], ["Cu", "8c", 0.0816, 0.5039, 0.0223], ["Ga", "4b", 0.25, 0.5716, 0.9863], ["O", "4b", 0.25, 0.6164, 0.6341], ["O", "8c", 0.0702, 0.2434, 0.2691], ["O", "8c", 0.0741, 0.7436, 0.2794], ["O", "8c", 0.1797, 0.0703, 0.579]]}}, "notes_on_the_results": {"notes": ["Through its 7 O, Ca shares faces with 1 La and 2 Cu, edges with 2 Ca and 2 Cu, and corners with 3 Ca, 4 La and 4 Ga. Through its 8 O, La shares faces with 2 Ca, edges with 4 La and 8 Cu, and corners with 8 Ca. Through its 5 O, Cu shares faces with 2 Ca, edges with 2 Ca and 4 La, and corners with 4 Cu (Cu–O–Cu 164 to 169°) and 1 Ga. Through its 4 O, Ga shares corners with 8 Ca, 2 Cu and 2 Ga (Ga–O–Ga 123°).", "The formation energy is relative to fcc Ca, double hcp La, Cu's fitted energy, α-Ga and O₂'s fitted energy.", "Another structure of this formula, one from the Materials Project in space group P1, lies 8 meV per atom below the crystal. That structure has a formation energy of −2.412 eV per atom and 12.8 Å³ per atom, and is listed with 26 atoms in its primitive cell. On its own mesh of k-points, that structure's gap is 1.0 eV in r²SCAN+U (a full calculation may find another magnetic order, and a gap that differs by about 1 eV).", "Occupations of the d shells' natural orbitals, out of 1 for each spin, with U = 3 eV on Cu: Cu, majority 1.00 × 3, 0.98, 0.97 and minority 1.00 × 3, 0.97, 0.42.", "The electrons with a U may settle in several states, and this is the lowest that a search found in this cell.", "The band gap is indirect, from a point near k = (0, 0.49, 0) to the zone-boundary point k = (0, 0.5, 0.5). The least direct gap lies at the zone-boundary point k = (0, 0.5, 0.5). Here k is in the reciprocal axes of the conventional cell."]}, "run_times": {"relaxation_and_ground_state": ["The learned potential PET-MAD, first guess at the structure, which DFT may not use (26 atoms): 18 s on 4 vCPUs (AMD EPYC).", "r²SCAN+U single point, 4 runs (26 atoms): from 22 s (24 k-points, spin-polarised, light settings) to 60 s (25 k-points, spin-polarised) on 4 vCPUs, summing to 2.7 min.", "r²SCAN+U single point, 15 runs (spin-polarised): from 20 s (26 atoms, 72 k-points, light settings) to 79 s (26 atoms, 243 k-points) on 16 vCPUs, summing to 9.2 min.", "r²SCAN+U search for the lowest filling of the orbitals, 2 runs (26 atoms, 9 k-points, spin-polarised, light settings): 28 s to 3.0 min each on 4 vCPUs (AMD EPYC).", "r²SCAN+U single point (26 atoms, 25 k-points, spin-polarised): 98 s on 4 vCPUs (Intel Xeon).", "r²SCAN+U relaxation, 3 runs (26 atoms, spin-polarised): from 37 s (25 k-points, 7 steps) to 2.5 min (243 k-points, 6 steps) on 16 vCPUs (AMD EPYC), summing to 4.8 min.", "r²SCAN+U single point with band energies, 2 runs (26 atoms, 147 k-points, spin-polarised): 54 s (bands at 36 k-points) and 83 s (bands at 83 k-points) on 16 vCPUs (AMD EPYC).", "Together these used 4.9 vCPU-hours."]}}